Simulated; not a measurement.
{"formula": "Ca3Sn2O7", "space_group": "Cmcm", "property": "refractive index and optical absorption", "method": {"name": "r²SCAN by independent particles, moved to HSE06's gap, without excitons, local fields, phonons or spin–orbit coupling", "program": "dft", "known_error": "In our tests on 54 crystals with direct gaps over 1.2 eV, it missed the refractive index measured below the gap by 3% on average, while Abbe numbers were about a quarter too high, and absorption near the edge was often only half the measured."}, "notes": ["The remaining notes are on the crystal's structure and ground state.", "The gap in r²SCAN is typically 20 to 30% too narrow, by our tests."], "values": {"refractive_index_at_long_wavelengths": 1.88, "electronic_permittivity": 3.52, "refractive_index_at_589_nm": 1.91, "refractive_index_at_589_nm_by_polarisation": {"along a": 1.92, "along b": 1.92, "along c": 1.89}, "birefringence_at_long_wavelengths": 0.034, "birefringence_at_589_nm": 0.035, "abbe_number": 38, "onset_of_direct_absorption_at_1_per_μm_eV": 4.6, "onset_above_band_gap_eV": 0.37, "onset_of_direct_absorption_at_10_per_μm_eV": 5.33, "direct_absorption_at_589_nm_per_μm": 0, "efficiency_of_an_ideal_solar_cell_0.5_μm_thick_by_direct_absorption_percent": 0.0}, "structure": {"cell": {"a": 19.688, "b": 5.682, "c": 5.629}, "sites": [["Ca", "4c", 0, 0.2271, 0.25], ["Ca", "8g", 0.1911, 0.2401, 0.25], ["Sn", "8g", 0.1005, 0.7465, 0.25], ["O", "4c", 0, 0.6396, 0.25], ["O", "8e", 0.0765, 0, 0], ["O", "8e", 0.3753, 0, 0], ["O", "8g", 0.2002, 0.8415, 0.25]], "relaxed_in": "r²SCAN", "starting_structure": "a guess, made by putting other elements into another crystal's structure, and relaxing or resizing it with learned potentials"}, "ground_state": {"method": "r²SCAN", "program": "dft", "energy_above_hull_meV_per_atom": 58, "magnetic_order": "none"}, "notes_on_the_results": {"notes": ["Every transition is moved up by 0.90 eV, which makes the least direct gap 4.23 eV, as in HSE06. That is also its band gap.", "The transition across r²SCAN's least direct gap, at Γ, is weak: its Kane energy 2|p|²/m is 0.61 eV, as a mean over polarisations (0.00 along a, 0.00 along b and 1.8 along c). The first transition at that point whose mean Kane energy is 1 eV or more lies 0.40 eV higher.", "Direct absorption that is under 1 per μm, but can still matter in a thick piece, begins at the least direct gap of 4.23 eV.", "Some polarisation reaches 1 per μm at 4.27 eV, and at 4.79 eV all of them do, a spread of 0.52 eV. By axis, it is first reached at 4.79 eV along a, 4.64 eV along b and 4.27 eV along c.", "Up to 11 eV, the mean ε₂, smoothed, has a peak of 5.4 at 8.7 eV.", "The onsets share the error of HSE06's gap. In our tests on crystals other than halides to which it gave 4 to 6 eV, HSE06 missed 14 measured band gaps by 0.4 eV on average, nearly always too narrow, and 28 edges of absorption by as much, either way.", "The remaining notes are on the crystal's structure and ground state.", "Another structure of this formula, one from the Materials Project in space group Cmc2_1, lies 33 meV per atom below the crystal."]}, "run_times": {"this_property": ["HSE06 single point with band energies (24 atoms, 20 k-points, bands at 5 k-points): 29 s on 16 vCPUs (AMD EPYC).", "r²SCAN single point with independent-particle optics, 2 runs (24 atoms, 75 k-points): 32 s (1 k-point for the optics, 67 empty bands) and 13 min (99 empty bands) on 4 vCPUs (AMD EPYC).", "Together these used 62 vCPU-minutes."]}}